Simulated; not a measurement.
{"formula": "CsBO2", "space_group": "R-3c", "property": "electric field gradients and quadrupole couplings", "method": {"name": "r²SCAN", "program": "dft", "known_error": "In our tests on 74 crystals, 83 quadrupole couplings of various elements lay typically 10% from the measured ones, and within 25% four times in five, though small ones can be far off."}, "notes": ["The gradients are for atoms at rest. Vzz is the tensor's principal value of largest size. A coupling is the size of eQVzz/h, for the isotope's tabulated quadrupole moment Q (Stone, IAEA, INDC(NDS)-0833, 2021). A site's number counts its element's sites in the structure's order.", "The remaining notes are on the crystal's structure and ground state.", "The gap in r²SCAN is typically 20 to 30% too narrow, by our tests."], "structure": {"cell": {"a": 13.704, "c": 8.364}, "sites": [["Cs", "18e", 0.4407, 0, 0.25], ["B", "18e", 0.1056, 0, 0.25], ["O", "18e", 0.2017, 0, 0.25], ["O", "18e", 0.8992, 0, 0.25]], "relaxed_in": "r²SCAN", "starting_structure": "a measured one from the Crystallography Open Database"}, "values": {"sites": {"Cs": {"Vzz_1e21_V_per_m2": -5.16, "asymmetry": 0.56, "isotope": "133Cs", "quadrupole_coupling_size_MHz": 0.428, "highest_NQR_line_MHz": 0.089}, "B": {"Vzz_1e21_V_per_m2": 2.44, "asymmetry": 0.76, "Vzz_axis": "along c", "isotope": "11B", "quadrupole_coupling_size_MHz": 2.39, "highest_NQR_line_MHz": 1.31}, "O1": {"Vzz_1e21_V_per_m2": -7.07, "asymmetry": 0.08, "isotope": "17O", "quadrupole_coupling_size_MHz": 4.37, "highest_NQR_line_MHz": 1.31}, "O2": {"Vzz_1e21_V_per_m2": 7.89, "asymmetry": 0.48, "isotope": "17O", "quadrupole_coupling_size_MHz": 4.88, "highest_NQR_line_MHz": 1.41}}}, "ground_state": {"method": "r²SCAN", "program": "dft", "energy_above_hull_meV_per_atom": 0, "magnetic_order": "none"}, "notes_on_the_results": {"notes": ["By Löwdin's projections, B's p orbital along the axis of Vzz holds 0.55 electrons, and the two across it 0.63 each on average. These counts move charge from anions to cations, so they compare only between sites with like neighbours, and to about 0.03 electron. In our tests an imbalance of under 0.2 electron followed the gradient poorly."]}, "run_times": {"this_property": ["r²SCAN single point with electric field gradients (24 atoms, 5×5×5 k-mesh): 6 s on 16 vCPUs (AMD EPYC).", "r²SCAN single point (24 atoms, 5×5×5 k-mesh): 11 s on 16 vCPUs (AMD EPYC).", "Together these used 4.5 vCPU-minutes."]}}